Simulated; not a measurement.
{"formula": "K3Cr2VTe6", "space_group": "C2/m", "property": "plasma frequency and Fermi velocity", "method": {"name": "r²SCAN+rVV10", "program": "The DFT code and BoltzTraP2 26.3.1", "known_error": "In our tests on 28 metals, its plasma frequencies missed the measured ones by 13% in the median and were mostly too high, most of all in the magnets Fe and FeSn, at 1.7 and 2.6 times the measured."}, "notes": ["BoltzTraP2 interpolated the bands from 3525 irreducible k-points. The sums over the Fermi surface are at 300 K, without spin–orbit coupling. The plasma frequency is Drude's, unscreened. All electrons are taken to have one mean free path λ, which isn't calculated. Correlations that make electrons heavier are left out.", "These are the figures of the magnetic order that is given, and can change much with that order.", "The remaining notes are on the crystal's structure and ground state.", "r²SCAN+rVV10 can give a metal moments that are too large, or that the real one lacks, and can choose the wrong order."], "caution": "Some of these results are doubtful; see the notes after them.", "structure": {"cell": {"a": 7.17, "b": 12.241, "c": 8.294, "beta": 106.33}, "sites": [["K", "2a", 0, 0, 0], ["K", "4g", 0, 0.3346, 0], ["Cr", "4h", 0, 0.1667, 0.5], ["V", "2d", 0, 0.5, 0.5], ["Te", "4i", 0.2246, 0, 0.6849], ["Te", "8j", 0.2309, 0.3327, 0.6853]], "relaxed_in": "r²SCAN+rVV10", "starting_structure": "a calculated one from the Alexandria database"}, "values": {"plasma_frequency_eV": 0.84, "rms_fermi_velocity_1e5_m_per_s": 1.86, "resistivity_times_mean_free_path_1e-16_ohm_m2": 156, "lowest_plasma_frequency_eV": 0.18, "highest_plasma_frequency_eV": 1.26, "resistivity_times_mean_free_path_along_best_axis_1e-16_ohm_m2": 71.0, "resistivity_times_mean_free_path_along_worst_axis_1e-16_ohm_m2": null, "spin_polarisation_of_current_percent": 93}, "ground_state": {"method": "r²SCAN+rVV10", "program": "dft", "energy_above_hull_meV_per_atom": 4, "magnetic_order": "ferromagnetic", "kind_of_order_is_decided_in_this_method": false}, "notes_on_the_results": {"notes": ["The plasma frequency is 1.26 eV along b, 0.70 along a and 0.18 normal to the ab plane, with a root mean square of 0.84.", "The resistivity times λ is 71.0 × 10⁻¹⁶ Ω m² along b, 216 along a and 1700 normal to the ab plane, with a harmonic mean of 156. A product of over 999 isn't given as a value, since it is only rough, and the k-mesh's noise can make it far too low.", "The mean plasma frequency is 0.83 eV for the majority spin and 0.16 eV for the minority spin, which add in squares. In these sums the two spins have 0.22 and 0.01 states per eV and atom, with root-mean-square velocities of 1.85 and 2.09 × 10⁵ m/s. With one relaxation time, the current's spin polarisation is 93%, in favour of the majority spin.", "A plasma frequency under 0.2 eV may be mostly the k-mesh's noise.", "The remaining notes are on the crystal's structure and ground state.", "The magnetic order is undecided, since the lowest states are too close to rank with confidence.", "The ground state's Fermi level lies about 0.3 eV below a gap of about 0.5 eV, with 1 hole between them for every 12 atoms.", "Spin–orbit coupling takes the ground state's density of states at the Fermi level from 0.22 to 0.30 per eV per atom."]}, "run_times": {"this_property": ["r²SCAN+rVV10 single point with band energies, 14 runs (12 atoms, 294 k-points, spin-polarised): from 57 s (bands at 634 k-points) to 3.9 min (bands at 705 k-points) on 16 vCPUs, summing to 35 min.", "BoltzTraP2, band interpolation and Boltzmann transport, 4 runs (12 atoms, 6 bands): from 4 s (72 irreducible k-points) to 11 s (1,268 irreducible k-points) on 4 vCPUs (AMD EPYC), summing to 24 s.", "BoltzTraP2, band interpolation and Boltzmann transport (12 atoms, 6 bands, 3,525 irreducible k-points): 28 s on 32 vCPUs (AMD EPYC).", "Together these used 9.6 vCPU-hours."]}}